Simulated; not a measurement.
{"formula": "MgHfZnGa", "space_group": "Pmmm", "property": "relaxed structure and formation energy", "method": {"name": "r²SCAN", "program": "dft", "known_error": "On alloys and other crystals with few anions or none in our tests, it missed measured formation enthalpies by 0.05 eV per atom and volumes by 1.5% on average. Its competing phases and elements may have used any of our builds. Put on one zero, their energies agreed within 0.13 meV per atom in nine of ten, but about one magnetic run in fifty ended in another state."}, "notes": ["A learned potential took the relaxation's first steps, and DFT finished it. No distortion of lower symmetry was looked for, except any that an order of spins or orbitals brings, so the crystal may be unstable against one.", "The values with spin–orbit coupling rest on a further run, with no atom moved. All the others leave it out.", "The hull is built from a list of measured and predicted phases of these elements, in the same method. Most of those were relaxed by a learned potential and then loosely by DFT, which in a few left the potential's cell as it was.", "In our tests the cohesive energies of 22 transition metals missed by 0.4 eV per atom on average, and a compound carries its elements' errors in proportion.", "The states at the Fermi level are averaged over about 0.1 eV.", "Our list of phases has no other structure of this formula, so none was compared."], "values": {"formation_energy_eV_per_atom": -0.307, "energy_above_hull_meV_per_atom": 57, "cohesive_energy_eV_per_atom": 3.4, "band_gap_eV": 0.0, "states_at_fermi_level_per_eV_per_atom": 0.3, "unenhanced_sommerfeld_coefficient_mJ_per_K2_per_mol_of_atoms": 0.71, "density_g_per_cm3": 8.1, "volume_Å3_per_atom": 17.33, "magnetic_order": "none", "formation_energy_with_spin_orbit_eV_per_atom": -0.305, "band_gap_with_spin_orbit_eV": 0.0, "states_at_fermi_level_with_spin_orbit_per_eV_per_atom": 0.3, "dimensions_of_bonding": 3, "is_polar": false, "nearest_neighbours_Å": {"Hf–Ga": 2.84, "Mg–Zn": 2.84}, "neighbours": {"Mg": "4 Zn at 2.84 Å, 4 Ga at 2.90 Å and 4 Hf at 2.99 Å [cuboctahedron]", "Hf": "4 Ga at 2.84 Å, 4 Zn at 2.90 Å and 4 Mg at 2.99 Å [cuboctahedron]", "Zn": "4 Mg at 2.84 Å, 4 Hf at 2.90 Å and 4 Ga at 2.99 Å [cuboctahedron]", "Ga": "4 Hf at 2.84 Å, 4 Mg at 2.90 Å and 4 Zn at 2.99 Å [cuboctahedron]"}, "shortest_distances_of_other_pairs_Å": {"Mg–Mg": 3.89, "Hf–Hf": 3.89, "Zn–Zn": 3.89, "Ga–Ga": 3.89}, "lowest_mixture_of_other_formulas": [{"formula": "HfGa", "space_group": "I4_1/amd", "share_of_atoms": 0.5, "formation_energy_eV_per_atom": -0.604, "structure_is_by_analogy": true}, {"formula": "MgZn2", "space_group": "P6_3/mmc", "share_of_atoms": 0.375, "formation_energy_eV_per_atom": -0.165, "structure_is_from": "the Materials Project"}, {"formula": "Mg", "share_of_atoms": 0.125}], "energy_above_that_mixture_meV_per_atom": 57}, "structure": {"cell": {"a": 3.888, "b": 4.146, "c": 4.3}, "sites": [["Mg", "1a", 0, 0, 0], ["Hf", "1g", 0, 0.5, 0.5], ["Zn", "1f", 0.5, 0.5, 0], ["Ga", "1d", 0.5, 0, 0.5]], "relaxed_in": "r²SCAN", "before_relaxation": {"source": "a calculated one from the Alexandria database", "space_group": "Pmmm", "cell": {"a": 3.891, "b": 4.202, "c": 4.344}, "sites": [["Mg", "1a", 0, 0, 0], ["Hf", "1g", 0, 0.5, 0.5], ["Zn", "1f", 0.5, 0.5, 0], ["Ga", "1d", 0.5, 0, 0.5]]}}, "notes_on_the_results": {"notes": ["The formation energy is relative to hcp Mg, hcp Hf, hcp Zn and α-Ga.", "The HfGa in the mixture lies 29 meV per atom below a measured form, which is in space group Pbcm (COD 1522450).", "No lower state came from starting with parallel or opposed spins."]}, "run_times": {"relaxation_and_ground_state": ["The learned potential PET-MAD, first guess at the structure, which DFT may not use (4 atoms): 17 s on 4 vCPUs (Intel Xeon).", "r²SCAN single point, 9 runs: from 7 s (4 atoms, 432 k-points, light settings) to 17 s (8 atoms, 216 k-points, spin-polarised, light settings) on 4 vCPUs (AMD EPYC), summing to 1.8 min.", "r²SCAN relaxation (4 atoms, 504 k-points, 6 steps): 16 s on 4 vCPUs (AMD EPYC).", "r²SCAN relaxation (4 atoms, 2,904 k-points, 6 steps): 19 s on 16 vCPUs (AMD EPYC).", "r²SCAN single point with band energies (4 atoms, 640 k-points, bands at 498 k-points): 17 s on 4 vCPUs (AMD EPYC).", "r²SCAN single point with density of states (4 atoms, 2,000 k-points): 21 s on 4 vCPUs (AMD EPYC).", "r²SCAN+SOC single point with density of states (4 atoms, 2,000 k-points): 21 s on 16 vCPUs (AMD EPYC).", "Together these used 23 vCPU-minutes."]}}